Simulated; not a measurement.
{"formula": "Sr2CaS3", "space_group": "Immm", "property": "effective masses", "method": {"name": "r²SCAN+rVV10 without spin–orbit coupling or phonons, as the bare bands' conductivity masses, averaged over each edge's carriers at 300 K", "program": "The DFT code and BoltzTraP2 26.3.1", "known_error": "In our tests against HSE06 with spin–orbit coupling, r²SCAN's mean masses were 8% off for the electrons of 12 semiconductors and 13% off for the holes of nine, which were mostly too light."}, "notes": ["A carrier's mass is the harmonic mean over directions.", "The distance to the next band is the least at one k-point, among the states within 0.1 eV of the edge.", "Coordinates of k are in the reciprocal axes of the conventional cell.", "The remaining notes are on the crystal's structure and ground state.", "The gap in r²SCAN+rVV10 is typically 20 to 30% too narrow, by our tests."], "caution": "The crystal's structure or ground state is in some doubt; see the notes after the results.", "values": {"electron_mass_mₑ": 0.42, "electron_masses_by_direction_mₑ": {"along a": 0.42, "along c": 0.42, "along b": 0.43}, "electron_density_of_states_mass_mₑ": 1.0, "effective_density_of_conduction_states_at_300_K_per_cm3": 2.5e+19, "conduction_bottom_at": "zone-boundary point k = (0, 0, 1)", "distance_to_the_next_conduction_band_eV": 0.7, "hole_mass_mₑ": 0.92, "hole_masses_by_direction_mₑ": {"along b": 0.85, "along a": 0.94, "along c": 0.96}, "hole_density_of_states_mass_mₑ": 1.8, "effective_density_of_valence_states_at_300_K_per_cm3": 5.8e+19, "valence_top_at": "Γ", "distance_to_the_next_valence_band_eV": 0.0}, "structure": {"cell": {"a": 4.169, "b": 5.921, "c": 12.529}, "sites": [["Sr", "4i", 0, 0, 0.3328], ["Ca", "2a", 0, 0, 0], ["S", "2d", 0.5, 0, 0.5], ["S", "4j", 0.5, 0, 0.1589]], "relaxed_in": "r²SCAN+rVV10", "starting_structure": "a calculated one from the Alexandria database"}, "ground_state": {"method": "r²SCAN+rVV10", "program": "dft", "energy_above_hull_meV_per_atom": 17, "magnetic_order": "none"}, "notes_on_the_results": {"notes": ["The remaining notes are on the crystal's structure and ground state.", "Another structure of this formula, one from OQMD in space group P-3m1, lies 5 meV per atom below the crystal."]}, "run_times": {"this_property": ["r²SCAN+rVV10 single point with band energies (6 atoms, 64 k-points, bands at 65 k-points): 8 s on 4 vCPUs (AMD EPYC).", "r²SCAN+rVV10 single point with band energies, 5 runs (6 atoms, 64 k-points): from 7 s (bands at 252 k-points) to 8 s (bands at 240 k-points) on 16 vCPUs (AMD EPYC), summing to 36 s.", "BoltzTraP2, band interpolation and Boltzmann transport (6 atoms, 5 bands, 773 irreducible k-points): 20 s on 4 vCPUs (AMD EPYC).", "Together these used 11 vCPU-minutes."]}}